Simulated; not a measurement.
{"formula": "Ba2CaBi2", "space_group": "Cmc2_1", "property": "point defect", "of": {"defect": "interstitial Ca"}, "method": {"name": "HSE06 supercell at one k-point, with the atoms held where r²SCAN+rVV10 left them after a search in PBEsol, and corrected for its size", "program": "VASP 6.6.1, with our DFT code for the band gap and the permittivities, and pydefect 0.10.1 for the correction"}, "notes": ["Charges from +2 to 0 were calculated, in a supercell of 50 atoms whose images lie 13.2 Å apart. There, at one mean-value k-point, away from Γ, VASP relaxed six defect structures with PBEsol, and then, with r²SCAN+rVV10, the best at each charge that the defect held. A relaxation stops, often at its first step in the second functional, once it is predicted to gain under 4 meV more in the first or 8 meV in the second, and that gain is counted. One that runs out of steps may have up to 50 meV left. The size correction (after Kumagai and Oba) uses a static permittivity of 14.4 to 15.3 by axis.", "Only its likeliest places were calculated, so a lower one may have been missed. Only the nearest neighbours are listed, so longer bonds may be left out.", "A shallow level's depth isn't the hybrid's own, since the model takes its mass and permittivity from the study in r²SCAN.", "The remaining notes are on the crystal's structure and ground state.", "Without spin–orbit coupling, the gap in r²SCAN+rVV10 of a compound of Pb, Bi or Po can be far wider than the real one, as it is in PbTe and Bi₂Te₃.", "With spin–orbit coupling a gap in r²SCAN+rVV10 is usually too narrow, so it needn't be nearer the real one than the gap without."], "caution": "Some of these results are doubtful; see the notes after them.", "structure": {"cell": {"a": 5.169, "b": 19.292, "c": 8.694}, "sites": [["Ba", "4a", 0, 0.0361, 0], ["Ba", "4a", 0, 0.2018, 0.3338], ["Ca", "4a", 0, 0.404, 0.1521], ["Bi", "4a", 0, 0.1762, 0.7428], ["Bi", "4a", 0, 0.438, 0.7903]], "relaxed_in": "r²SCAN+rVV10", "starting_structure": "a calculated one from the Alexandria database"}, "values": {"host_band_gap_eV": 1.36, "stable_charges": [2, 1, 0], "further_charges_may_be_stable": true, "transition_levels": [{"charges": "+2/+1", "above_valence_band_eV": 1.28, "below_conduction_band_eV": 0.09, "kind": "shallow donor"}, {"charges": "+1/0", "above_valence_band_eV": 1.34, "below_conduction_band_eV": 0.02, "kind": "shallow donor"}]}, "ground_state": {"method": "r²SCAN+rVV10", "program": "our DFT code", "energy_above_hull_meV_per_atom": 1, "magnetic_order": "none"}, "notes_on_the_results": {"notes": ["VASP then ran HSE06 on two of the defect's structures and on the perfect cell, with the atoms held. Those are the states that were stable in r²SCAN or might become so, and the hybrid hasn't tested any other charge. The valence-band top is the perfect cell's highest level, moved by r²SCAN's step from its k-point to the true top, and the gap of 1.4 eV is HSE06's by our DFT code. These values leave out spin–orbit coupling, which narrows the ground state's gap by 0.37 eV.", "As the Fermi level rises through the gap, the defect's charge goes from +2 to +1, then 0. (+2/+1) is shallow: no deeper state of its electron was found, and a hydrogen-like model with a calculated band mass of 0.35 free-electron masses binds it by roughly 0.086 eV. (+1/0) is shallow: no deeper state of its electron was found, and a hydrogen-like model with a calculated band mass of 0.35 free-electron masses binds it by roughly 0.022 eV. No negative state was found to be stable in the gap.", "Counting from the valence-band top, the study from r²SCAN+rVV10's energies, in the same gap, has (+2/+1) shallow, about 0.086 eV from the conduction-band bottom by a hydrogen-like model; (+1/0) shallow, about 0.022 eV from the conduction-band bottom by a hydrogen-like model.", "At a charge of +2, it has 4 Bi at 3.12 to 3.28 Å, 1 Ba at 3.65 Å and 1 Ca at 3.71 Å, and one Ba atom has moved 1.1 Å away from it.", "In HSE06 some of the charge is in a band at a charge of +1, so that state is left out.", "No run was made at a negative charge, since the search stops where PBEsol shows no level of the defect's own for more electrons, so such a state isn't ruled out.", "These further numbers aren't settled. A state at a charge of +1 isn't counted, since some of the charge is in a band. If it is counted, then by HSE06's own states, at +2 and +1, (+2/+1) lies 0.06 eV below the conduction-band bottom. The energy of so spread an electron depends on the cell. At its one k-point, the perfect crystal's lowest empty level lies 0.36 eV above the conduction-band bottom, and the electron gains up to 0.06 eV by exchange with itself."], "on_the_method": {"known_error": "This sort of defect wasn't checked systematically, but donors' levels deeper than 0.1 eV were 0.3 eV from measured ones on average, and anion vacancies' 0.5 eV."}}, "run_times": {"this_property": ["Our DFT code, r²SCAN single point, 2 runs (10 atoms): 14 s (24 k-points) and 33 s (120 k-points) on 4 vCPUs (AMD EPYC).", "Our DFT code, r²SCAN single point with band energies, 2 runs (10 atoms, 24 k-points): 16 s (bands at 8 k-points) and 36 s (bands at 49 k-points) on 4 vCPUs (AMD EPYC).", "Our DFT code, HSE06 single point with band energies (10 atoms, 48 k-points, bands at 1 k-point): 1.8 min on 32 vCPUs (AMD EPYC).", "Our DFT code, r²SCAN single point with band energies (10 atoms, 48 k-points, bands at 4 k-points): 19 s on 4 vCPUs (AMD EPYC).", "Our DFT code, r²SCAN DFPT Γ-point phonons, permittivity and Born charges with their ground state (10 atoms, 48 k-points, 324-point k-mesh for the density and further k-points of its own for the field's response): 2.6 min on 16 vCPUs (AMD EPYC).", "pydefect, finite-size charge corrections, 7 runs: 2 s each on 4 vCPUs, summing to 14 s.", "Its runs, timed or not, include those on the perfect crystal, and the semilocal search for the defect's structures."]}}